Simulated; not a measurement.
{"formula": "BaMgBe2Cl8", "space_group": "R-3", "property": "refractive index and optical absorption", "method": {"name": "r²SCAN by independent particles, moved to HSE06's gap, without excitons, local fields, phonons or spin–orbit coupling", "program": "dft", "known_error": "In our tests on 54 crystals with direct gaps over 1.2 eV, it missed the refractive index measured below the gap by 3% on average, while Abbe numbers were about a quarter too high, and absorption near the edge was often only half the measured."}, "notes": ["The onsets rest on HSE06's gap, which is too narrow in such halides, and leave out excitons, which lower a real edge and so take back part of that error. In our tests on five, that gap lay from 1.5 eV under the measured edge of absorption to 0.3 above it.", "Coordinates of k are in the reciprocal axes of the conventional cell.", "The remaining notes are on the crystal's structure and ground state.", "The gap of a halide in r²SCAN is typically 25 to 35% too narrow, by our tests."], "structure": {"cell": {"a": 5.972, "c": 25.728}, "sites": [["Ba", "3a", 0, 0, 0], ["Mg", "3b", 0, 0, 0.5], ["Be", "6c", 0, 0, 0.2472], ["Cl", "6c", 0, 0, 0.3257], ["Cl", "18f", 0.003, 0.3264, 0.7753]], "relaxed_in": "r²SCAN", "starting_structure": "a calculated one from the Alexandria database"}, "values": {"refractive_index_at_long_wavelengths": 1.76, "electronic_permittivity": 3.08, "refractive_index_at_589_nm": 1.78, "refractive_index_at_589_nm_by_polarisation": {"across c": 1.78, "along c": 1.77}, "birefringence_at_long_wavelengths": 0.007, "birefringence_at_589_nm": 0.008, "abbe_number": 51, "onset_of_direct_absorption_at_1_per_μm_eV": 6.92, "onset_above_band_gap_eV": 0.36, "onset_of_direct_absorption_at_10_per_μm_eV": 7.26, "direct_absorption_at_589_nm_per_μm": 0, "efficiency_of_an_ideal_solar_cell_0.5_μm_thick_by_direct_absorption_percent": 0.0}, "ground_state": {"method": "r²SCAN", "program": "dft", "energy_above_hull_meV_per_atom": 27, "magnetic_order": "none"}, "notes_on_the_results": {"notes": ["Every transition is moved up by 0.79 eV, which makes the least direct gap 6.63 eV, as in HSE06. The band gap in HSE06 is 6.57 eV, and without phonons nothing is absorbed between the two.", "The transition across r²SCAN's least direct gap, at the zone-boundary point k = (0, 0.5, 1), is forbidden or nearly so: its Kane energy 2|p|²/m is under 0.01 eV. The first transition at that point whose mean Kane energy is 1 eV or more lies 0.48 eV higher.", "Up to 14 eV, the mean ε₂, smoothed by 0.1 eV, has peaks of 3.2 at 8.2 eV and 6.0 at 10.3 eV."]}, "run_times": {"this_property": ["HSE06 single point with band energies (12 atoms, 25 k-points, bands at 4 k-points): 17 s on 16 vCPUs (Intel Xeon).", "r²SCAN single point with independent-particle optics (12 atoms, 81 k-points, 99 bands, k·p interpolation between the k-points): 45 s on 4 vCPUs (Intel Xeon).", "r²SCAN single point with independent-particle optics (12 atoms, 81 k-points, 1 k-point for the optics, 38 empty bands): 18 s on 4 vCPUs (Intel Xeon).", "Together these used 8.7 vCPU-minutes."]}}